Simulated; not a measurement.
{"material": "K₀.₅Ag₀.₅NbO₃/KNbO₃ on SrTiO₃(001)", "family": "junctions of perovskite oxides", "design": {"substrate": "SrTiO3", "face": "001", "first": "K0.5Ag0.5NbO3", "second": "KNbO3"}, "junction": "K₀.₅Ag₀.₅NbO₃/KNbO₃ on SrTiO₃(001)", "structure": "perovskite", "substrate": "SrTiO₃", "face": "(001)", "method": {"program": "dft", "version": "0.2.0 for most permittivities and relaxations of superlattices", "settings": "PAW at 520 eV. Each layer is relaxed in r²SCAN as a strained bulk crystal. Its band edges are those of a dielectric-dependent hybrid, which is PBE0 with its share of exact exchange set once to the inverse of the layer's electronic permittivity in r²SCAN. r²SCAN adds the shifts from a finer k-mesh and from spin–orbit coupling. The potentials at the atoms of an r²SCAN superlattice line up the two layers, whose middles are held while the interfaces relax, and the barriers are the mean of its two interfaces'."}, "check_against_measurements": {"summary": "The barrier for holes was compared with five measured junctions (Schafranek et al., 2011; Treske et al., 2015; Baniecki et al., 2017; Kim et al., 2019; Hoffmann et al., 2026), which are too few for a verdict. Two of the five are photoemission values that their authors think 0.3 and 0.4 eV too small, and two more junctions were left out since laboratories disagree. Its mean error was 0.58 eV in a value, more than the measured values' mean size of 0.34 eV, and 0.43 eV in a change between two junctions, which beats predicting no change (0.73 eV) only through one of the five. Two barriers calculated as 1.1 eV were measured as 0.16 and 0.30 eV, and one calculated as −0.54 eV as 0.15 eV. HSE06, which hadn't been chosen beforehand, did better on the same five, with 0.37 eV in a value and 0.16 eV in a change. The barrier for electrons did worse than predicting no change, with a mean error of 1.2 eV on six junctions, whose values were derived from valence offsets and gaps, or from tunnelling fits that their authors call underestimates (Kim et al., 2017 and 2019; Cho et al., 2021). Alloys and the gaps are unchecked.", "properties": {"barrier for holes": {"bar": "missed, with too few cases, an error in a change of 0.43 eV, against a bar of 0.35 and 0.73 for predicting no change, and an error in a value of 0.58 eV, against a bar of 0.17", "least_change_taken_as_resolved": "0.75 eV"}}, "failed": {"barrier for electrons": "an error in a change of 0.83 eV, against a bar of 0.13 and 0.27 for predicting no change"}}, "warnings": "An alloy is one small ordered cell, the interfaces are undoped, and the atoms don't vibrate. Whether a layer could be grown, or would relax its strain, separate or take another structure, is untested. Each bulk layer keeps a centre of inversion, so a ferroelectric is calculated unpolarised. The superlattice's free planes can polarise. In five junctions with a titanate, barring their moves in the plane changed the r²SCAN line-up by up to 0.05 eV. Relaxed in the DFT code's r²SCAN, eleven alloys' lattice constants lay from 0.1% below to 0.8% above the interpolated ones, so an alloy's strains can be out by that much. Two B cations in equal amounts are in rock-salt order, whose gap may be far from a random alloy's. The layers share an AO plane at one interface and a BO₂ plane at the other, and the barriers are the mean of the two. Those planes leave no charge even where the cations' valences differ, so any electron gas is left out.", "definitions": "The barrier for electrons is the second layer's conduction edge less the first's, and that for holes is the first's valence edge less the second's. Of the four methods, the last is the result, and the only one that the check against measurements speaks of. The substrate only sets the lattice in the plane. Strain is positive under tension, against a lattice that in an alloy is interpolated linearly between calculated ones.", "barriers_from_the_first_layer_into_the_second_eV": {"r²SCAN": {"electrons": -0.121, "holes": 0.434}, "HSE06": {"electrons": -0.122, "holes": 0.334}, "dielectric-dependent hybrid": {"electrons": -0.081, "holes": 0.478}, "that hybrid with spin–orbit coupling": {"electrons": -0.12, "holes": 0.515}}, "calculated_alignment": "staggered (type II)", "layers": [{"material": "K₀.₅Ag₀.₅NbO₃", "is_an_ordered_model_of_an_alloy": true, "strains_along_the_cell_vectors_in_the_plane_percent": [-1.41, -1.41], "principal_strains_in_the_plane_percent": [-1.41, -1.41], "strain_along_the_growth_percent": 0.94, "mean_bonds_A": {"Nb–O": 1.982}, "mean_B_O_B_angles_degrees": {"in the plane": 165.8, "across the plane": 168.6}, "electronic_permittivity_r2scan": 6.3, "share_of_exact_exchange": 0.159, "orbitals_of_the_edges_r2scan": {"valence": {"O 2p": 0.47, "Ag 4d": 0.529}, "conduction": {"Nb 4d": 1.0}}, "gap_eV": {"r²SCAN": 1.689, "HSE06": 2.682, "dielectric-dependent hybrid": 2.632, "that hybrid with spin–orbit coupling": 2.588}, "structure_before_relaxing_A": {"symbols": ["O", "O", "O", "O", "O", "O", "O", "O", "O", "O", "O", "O", "Nb", "Nb", "Nb", "Nb", "K", "Ag", "K", "Ag"], "cell": [[5.524, 0.0, 0.0], [0.0, 5.524, 0.0], [0.0, 0.0, 7.991801]], "positions": [[1.2429, 1.5191, -0.199791], [4.0049, 1.2429, 0.199791], [1.5191, 4.2811, -0.199791], [4.2811, 4.0049, 0.199791], [0.276206, 0.0, 1.99795], [2.485794, 2.762, 1.99795], [1.2429, 1.5191, 4.195691], [4.0049, 1.2429, 3.796109], [1.5191, 4.2811, 4.195691], [4.2811, 4.0049, 3.796109], [-0.276206, 0.0, 5.99385], [3.038206, 2.762, 5.99385], [0.0, 0.0, 0.0], [2.762, 2.762, 0.0], [0.0, 0.0, 3.9959], [2.762, 2.762, 3.9959], [2.762, 0.0, 1.99795], [0.0, 2.762, 1.99795], [2.762, 0.0, 5.99385], [0.0, 2.762, 5.99385]]}, "structure_after_relaxing_A": {"symbols": ["O", "O", "O", "O", "O", "O", "O", "O", "O", "O", "O", "O", "Nb", "Nb", "Nb", "Nb", "K", "Ag", "K", "Ag"], "cell": [[5.524, 0.0, 0.0], [0.0, 5.524, 0.0], [0.0, 0.0, 7.998595]], "positions": [[1.240899, 1.521101, 7.789851], [4.001906, 1.239904, -8e-06], [1.522094, 4.284096, 7.998603], [4.283101, 4.002899, 0.208744], [0.102548, 0.170794, 1.999649], [2.591275, 2.6594, 1.999649], [1.240899, 1.521101, 4.208041], [4.001906, 1.239904, 3.999306], [1.522094, 4.284096, 3.999289], [4.283101, 4.002899, 3.790554], [5.421452, -0.170794, 5.998946], [2.932725, 2.8646, 5.998946], [-0.0, -0.0, 0.0], [2.762, 2.762, 0.0], [-0.0, -0.0, 3.999297], [2.762, 2.762, 3.999297], [2.789783, -0.027762, 1.999649], [0.019536, 2.742438, 1.999649], [2.734217, 0.027762, 5.998946], [-0.019536, 2.781562, 5.998946]]}}, {"material": "KNbO₃", "is_an_ordered_model_of_an_alloy": false, "strains_along_the_cell_vectors_in_the_plane_percent": [-2.26, -2.26], "principal_strains_in_the_plane_percent": [-2.26, -2.26], "strain_along_the_growth_percent": 0.91, "mean_bonds_A": {"Nb–O": 1.974}, "mean_B_O_B_angles_degrees": {"in the plane": 179.7, "across the plane": 179.9}, "electronic_permittivity_r2scan": 5.63, "share_of_exact_exchange": 0.178, "orbitals_of_the_edges_r2scan": {"valence": {"O 2p": 0.999}, "conduction": {"Nb 4d": 1.0}}, "gap_eV": {"r²SCAN": 2.002, "HSE06": 2.894, "dielectric-dependent hybrid": 3.028, "that hybrid with spin–orbit coupling": 2.983}, "structure_before_relaxing_A": {"symbols": ["O", "O", "O", "O", "O", "O", "O", "O", "O", "O", "O", "O", "Nb", "Nb", "Nb", "Nb", "K", "K", "K", "K"], "cell": [[5.524, 0.0, 0.0], [0.0, 5.524, 0.0], [0.0, 0.0, 8.102603]], "positions": [[1.2429, 1.5191, -0.202594], [4.0049, 1.2429, 0.202594], [1.5191, 4.2811, -0.202594], [4.2811, 4.0049, 0.202594], [0.276161, 0.0, 2.025651], [2.485839, 2.762, 2.025651], [1.2429, 1.5191, 4.253895], [4.0049, 1.2429, 3.848708], [1.5191, 4.2811, 4.253895], [4.2811, 4.0049, 3.848708], [-0.276161, 0.0, 6.076952], [3.038161, 2.762, 6.076952], [0.0, 0.0, 0.0], [2.762, 2.762, 0.0], [0.0, 0.0, 4.051302], [2.762, 2.762, 4.051302], [2.762, 0.0, 2.025651], [0.0, 2.762, 2.025651], [2.762, 0.0, 6.076952], [0.0, 2.762, 6.076952]]}, "structure_after_relaxing_A": {"symbols": ["O", "O", "O", "O", "O", "O", "O", "O", "O", "O", "O", "O", "Nb", "Nb", "Nb", "Nb", "K", "K", "K", "K"], "cell": [[5.524, 0.0, 0.0], [0.0, 5.524, 0.0], [0.0, 0.0, 8.064634]], "positions": [[1.378053, 1.383935, 8.0637], [4.140053, 1.378065, 0.000934], [1.383947, 4.145935, 8.0637], [4.145947, 4.140065, 0.000934], [0.001094, 0.00026, 2.016159], [2.760906, 2.76226, 2.016159], [1.378053, 1.383935, 4.033251], [4.140053, 1.378065, 4.031383], [1.383947, 4.145935, 4.033251], [4.145947, 4.140065, 4.031383], [5.522906, -0.00026, 6.048476], [2.763094, 2.76174, 6.048476], [0.0, -0.0, 0.0], [2.762, 2.762, 0.0], [0.0, -0.0, 4.032317], [2.762, 2.762, 4.032317], [2.762119, 2.6e-05, 2.016159], [-0.000119, 2.762026, 2.016159], [2.761881, -2.6e-05, 6.048476], [0.000119, 2.761974, 6.048476]]}}], "superlattice": {"thicknesses_A": {"K₀.₅Ag₀.₅NbO₃": 22.0, "KNbO₃": 26.2}, "atoms_held": [1, 3, 6, 8, 11, 14, 17, 20, 23, 26, 29, 31, 34, 36, 39, 42, 45, 48, 51, 53, 56, 59, 63, 66, 70, 73, 76, 79, 82, 85, 89, 92, 95, 98, 102, 105, 108, 111, 115, 118], "structure_before_relaxing_A": {"symbols": ["O", "O", "O", "O", "O", "O", "O", "O", "O", "O", "O", "O", "O", "O", "O", "O", "O", "O", "O", "O", "O", "O", "O", "O", "O", "O", "O", "O", "O", "O", "O", "O", "O", "Nb", "Nb", "Nb", "Nb", "Nb", "Nb", "Nb", "Nb", "Nb", "Nb", "Nb", "K", "K", "K", "Ag", "Ag", "Ag", "K", "K", "Ag", "Ag", "Ag", "O", "O", "O", "O", "O", "O", "O", "O", "O", "O", "O", "O", "O", "O", "O", "O", "O", "O", "O", "O", "O", "O", "O", "O", "O", "O", "O", "O", "O", "O", "O", "O", "O", "O", "O", "O", "O", "O", "O", "Nb", "Nb", "Nb", "Nb", "Nb", "Nb", "Nb", "Nb", "Nb", "Nb", "Nb", "Nb", "Nb", "K", "K", "K", "K", "K", "K", "K", "K", "K", "K", "K", "K", "K"], "cell": [[5.524, 0.0, 0.0], [0.0, 5.524, 0.0], [0.0, 0.0, 48.206197]], "positions": [[1.240899, 1.521101, 47.997453], [1.240899, 1.521101, 7.789851], [1.240899, 1.521101, 15.788446], [4.001906, 1.239904, 7.998587], [4.001906, 1.239904, 15.997182], [1.522094, 4.284096, 8e-06], [1.522094, 4.284096, 7.998603], [1.522094, 4.284096, 15.997198], [4.283101, 4.002899, 8.207339], [4.283101, 4.002899, 16.205934], [0.102548, 0.170794, 1.999649], [0.102548, 0.170794, 9.998244], [0.102548, 0.170794, 17.996839], [2.591275, 2.6594, 1.999649], [2.591275, 2.6594, 9.998244], [2.591275, 2.6594, 17.996839], [1.240899, 1.521101, 4.208041], [1.240899, 1.521101, 12.206636], [1.240899, 1.521101, 20.205231], [4.001906, 1.239904, 3.999306], [4.001906, 1.239904, 11.997901], [4.001906, 1.239904, 19.996496], [1.522094, 4.284096, 3.999289], [1.522094, 4.284096, 11.997884], [1.522094, 4.284096, 19.996479], [4.283101, 4.002899, 3.790554], [4.283101, 4.002899, 11.789149], [4.283101, 4.002899, 19.787744], [5.421452, 5.353206, 5.998946], [5.421452, 5.353206, 13.997541], [2.932725, 2.8646, 5.998946], [2.932725, 2.8646, 13.997541], [2.932725, 2.8646, 21.996136], [-0.0, 0.0, 0.0], [-0.0, 0.0, 7.998595], [-0.0, 0.0, 15.99719], [2.762, 2.762, 7.998595], [2.762, 2.762, 15.99719], [-0.0, 0.0, 3.999297], [-0.0, 0.0, 11.997892], [-0.0, 0.0, 19.996487], [2.762, 2.762, 3.999297], [2.762, 2.762, 11.997892], [2.762, 2.762, 19.996487], [2.789783, 5.496238, 1.999649], [2.789783, 5.496238, 9.998244], [2.789783, 5.496238, 17.996839], [0.019536, 2.742438, 1.999649], [0.019536, 2.742438, 9.998244], [0.019536, 2.742438, 17.996839], [2.734217, 0.027762, 5.998946], [2.734217, 0.027762, 13.997541], [5.504464, 2.781562, 5.998946], [5.504464, 2.781562, 13.997541], [5.504464, 2.781562, 21.996136], [1.378053, 1.383935, 24.011361], [1.378053, 1.383935, 32.075995], [1.378053, 1.383935, 40.140629], [4.140053, 1.378065, 24.013229], [4.140053, 1.378065, 32.077863], [4.140053, 1.378065, 40.142497], [4.140053, 1.378065, 0.000934], [1.383947, 4.145935, 24.011361], [1.383947, 4.145935, 32.075995], [1.383947, 4.145935, 40.140629], [4.145947, 4.140065, 24.013229], [4.145947, 4.140065, 32.077863], [4.145947, 4.140065, 40.142497], [4.145947, 4.140065, 0.000934], [0.001094, 0.00026, 26.028454], [0.001094, 0.00026, 34.093088], [0.001094, 0.00026, 42.157722], [2.760906, 2.76226, 26.028454], [2.760906, 2.76226, 34.093088], [2.760906, 2.76226, 42.157722], [1.378053, 1.383935, 28.045546], [1.378053, 1.383935, 36.11018], [1.378053, 1.383935, 44.174814], [4.140053, 1.378065, 28.043678], [4.140053, 1.378065, 36.108312], [4.140053, 1.378065, 44.172946], [1.383947, 4.145935, 28.045546], [1.383947, 4.145935, 36.11018], [1.383947, 4.145935, 44.174814], [4.145947, 4.140065, 28.043678], [4.145947, 4.140065, 36.108312], [4.145947, 4.140065, 44.172946], [5.522906, 5.52374, 21.996137], [5.522906, 5.52374, 30.060771], [5.522906, 5.52374, 38.125405], [5.522906, 5.52374, 46.190039], [2.763094, 2.76174, 30.060771], [2.763094, 2.76174, 38.125405], [2.763094, 2.76174, 46.190039], [0.0, 0.0, 24.012295], [0.0, 0.0, 32.076929], [0.0, 0.0, 40.141563], [2.762, 2.762, 24.012295], [2.762, 2.762, 32.076929], [2.762, 2.762, 40.141563], [2.762, 2.762, -0.0], [0.0, 0.0, 28.044612], [0.0, 0.0, 36.109246], [0.0, 0.0, 44.17388], [2.762, 2.762, 28.044612], [2.762, 2.762, 36.109246], [2.762, 2.762, 44.17388], [2.762119, 2.6e-05, 26.028454], [2.762119, 2.6e-05, 34.093088], [2.762119, 2.6e-05, 42.157722], [5.523881, 2.762026, 26.028454], [5.523881, 2.762026, 34.093088], [5.523881, 2.762026, 42.157722], [2.761881, 5.523974, 21.996137], [2.761881, 5.523974, 30.060771], [2.761881, 5.523974, 38.125405], [2.761881, 5.523974, 46.190039], [0.000119, 2.761974, 30.060771], [0.000119, 2.761974, 38.125405], [0.000119, 2.761974, 46.190039]]}, "structure_after_relaxing_A": {"symbols": ["O", "O", "O", "O", "O", "O", "O", "O", "O", "O", "O", "O", "O", "O", "O", "O", "O", "O", "O", "O", "O", "O", "O", "O", "O", "O", "O", "O", "O", "O", "O", "O", "O", "Nb", "Nb", "Nb", "Nb", "Nb", "Nb", "Nb", "Nb", "Nb", "Nb", "Nb", "K", "K", "K", "Ag", "Ag", "Ag", "K", "K", "Ag", "Ag", "Ag", "O", "O", "O", "O", "O", "O", "O", "O", "O", "O", "O", "O", "O", "O", "O", "O", "O", "O", "O", "O", "O", "O", "O", "O", "O", "O", "O", "O", "O", "O", "O", "O", "O", "O", "O", "O", "O", "O", "O", "Nb", "Nb", "Nb", "Nb", "Nb", "Nb", "Nb", "Nb", "Nb", "Nb", "Nb", "Nb", "Nb", "K", "K", "K", "K", "K", "K", "K", "K", "K", "K", "K", "K", "K"], "cell": [[5.524, 0.0, 0.0], [0.0, 5.524, 0.0], [0.0, 0.0, 48.206197]], "positions": [[1.364855, 1.410816, 48.136801], [1.240899, 1.521101, 7.789851], [1.267734, 1.509767, 15.803774], [4.001906, 1.239904, 7.998587], [4.031024, 1.243004, 15.992423], [1.48662, 4.220632, -0.032498], [1.522094, 4.284096, 7.998603], [1.5637, 4.307414, 15.993469], [4.283101, 4.002899, 8.207339], [4.327867, 3.973408, 16.204498], [0.067125, 0.105933, 1.998289], [0.102548, 0.170794, 9.998244], [0.09267, 0.162248, 18.003299], [2.679676, 2.701493, 2.004377], [2.591275, 2.6594, 9.998244], [2.61929, 2.679859, 17.995723], [1.257741, 1.516958, 4.163368], [1.240899, 1.521101, 12.206636], [1.185717, 1.588841, 20.160299], [4.01367, 1.216766, 4.001607], [4.001906, 1.239904, 11.997901], [3.980977, 1.254704, 20.000422], [1.57743, 4.313117, 3.998673], [1.522094, 4.284096, 11.997884], [1.552509, 4.340097, 20.005167], [4.347886, 3.945931, 3.828515], [4.283101, 4.002899, 11.789149], [4.279639, 4.022912, 19.850189], [5.433035, 5.359442, 6.001745], [5.421452, 5.353206, 13.997541], [2.935093, 2.856834, 5.999415], [2.932725, 2.8646, 13.997541], [2.863905, 2.826041, 22.005585], [-0.053945, -0.005343, -0.003627], [0.0, 0.0, 7.998595], [-0.073887, -0.021733, 16.00324], [2.762, 2.762, 7.998595], [2.678664, 2.768669, 15.993374], [-0.088226, -0.019029, 3.994587], [0.0, 0.0, 11.997892], [0.01887, -0.086545, 19.995113], [2.674899, 2.78246, 4.006307], [2.762, 2.762, 11.997892], [2.741428, 2.677113, 20.007672], [2.752566, 5.516944, 1.970794], [2.789783, 5.496238, 9.998244], [2.785394, 5.487093, 17.995372], [-0.031039, 2.708271, 1.995291], [0.019536, 2.742438, 9.998244], [-0.032335, 2.696067, 18.0046], [2.717606, 0.036274, 6.007242], [2.734217, 0.027762, 13.997541], [5.481747, 2.756628, 6.004386], [5.504464, 2.781562, 13.997541], [5.469948, 2.729626, 22.008681], [1.265877, 1.512349, 23.908714], [1.378053, 1.383935, 32.075995], [1.365116, 1.412525, 40.13704], [4.07065, 1.337801, 24.040854], [4.140053, 1.378065, 32.077863], [4.15803, 1.411897, 40.141168], [4.106063, 1.31619, -0.031965], [1.466739, 4.257363, 24.039228], [1.383947, 4.145935, 32.075995], [1.396859, 4.175026, 40.140688], [4.182314, 4.120264, 24.068793], [4.145947, 4.140065, 32.077863], [4.128419, 4.173701, 40.145235], [4.265175, 4.034121, 0.099132], [0.025966, 0.032566, 26.027957], [0.001094, 0.00026, 34.093088], [0.005822, 0.012432, 42.156257], [2.733089, 2.746511, 26.024585], [2.760906, 2.76226, 34.093088], [2.75661, 2.76239, 42.156622], [1.36874, 1.409242, 28.062027], [1.378053, 1.383935, 36.11018], [1.372842, 1.404272, 44.193516], [4.160686, 1.415359, 28.044366], [4.140053, 1.378065, 36.108312], [4.165173, 1.416689, 44.170652], [1.393734, 4.170781, 28.047351], [1.383947, 4.145935, 36.11018], [1.392004, 4.16852, 44.168839], [4.126373, 4.175745, 28.02491], [4.145947, 4.140065, 36.108312], [4.124737, 4.176302, 44.151716], [5.469093, 5.452082, 22.000276], [5.519154, 5.524516, 30.060342], [5.522906, 5.52374, 38.125405], [5.501976, 5.496825, 46.189145], [2.766779, 2.769743, 30.060586], [2.763094, 2.76174, 38.125405], [2.792174, 2.791645, 46.185689], [0.003887, -0.06532, 24.008112], [0.0, 0.0, 32.076929], [-0.000935, -0.049251, 40.140002], [2.760347, 2.706752, 24.009458], [2.762, 2.762, 32.076929], [2.760412, 2.711908, 40.141982], [2.696892, 2.760191, -0.002719], [0.001864, -0.050867, 28.041464], [0.0, 0.0, 36.109246], [-0.00976, -0.053071, 44.16899], [2.760143, 2.708182, 28.04523], [2.762, 2.762, 36.109246], [2.755974, 2.712537, 44.174054], [2.77044, -0.022292, 26.04237], [2.762119, 2.6e-05, 34.093088], [2.759527, -0.017162, 42.154942], [5.518858, 2.742788, 26.02713], [5.523881, 2.762026, 34.093088], [5.522158, 2.744634, 42.156053], [2.758156, 5.515104, 22.032074], [2.762404, 5.51486, 30.063351], [2.761881, 5.523974, 38.125405], [2.747042, 5.521069, 46.172096], [-0.00026, 2.753569, 30.063465], [0.000119, 2.761974, 38.125405], [-0.012355, 2.747135, 46.187858]]}}, "run_times": ["r²SCAN relaxation of a strained layer in the DFT code, 4 runs (20 atoms): 18 to 39 s each on 16 vCPUs (AMD EPYC).", "r²SCAN bands and permittivity of a strained layer in the DFT code, 2 runs (20 atoms): 45 to 104 s each on 16 vCPUs (AMD EPYC, Intel Xeon).", "r²SCAN, HSE06, dielectric-dependent hybrid and spin–orbit levels of a strained layer in the DFT code, 2 runs (20 atoms): 90 to 104 s each on 16 vCPUs (AMD EPYC).", "r²SCAN relaxation of the superlattice (120 atoms): 405 s on 16 vCPUs (Intel Xeon)."]}